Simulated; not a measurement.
{"formula": "Ag14Sn2Se9", "space_group": "P-1", "property": "orbital make-up of the electronic states", "method": {"name": "r²SCAN, with Löwdin's projections of the states", "program": "our DFT code", "known_error": "In our tests on 61 crystals, our DFT code and VASP agreed within 0.05 eV on a centre and 1 point on a share nine times in ten, but another choice of orbitals often changes a share by 10 to 60% of itself, and typically moves a centre by 0.1 eV, or by 0.3 for an early metal's d and 0.7 for a metal's p."}, "notes": ["Our DFT code projects the states on free atoms' orbitals, made orthogonal by Löwdin's method, and our own script averages over energy, so counts and shares are approximate.", "A shell's centre is the mean energy of the middle 80% of its filled states, over all its element's atoms, and its marks are the means around their 10% and 90% points. Its count includes its share of the bonds, so a formally empty shell has one too.", "Energies are from the valence-band top, and states are counted down to −12 eV, or −17 for Sn 5s, Sn 5p and Se 4p. A shell may have gaps between its marks, so its centre is a mean and needn't be a level. Weight in a distant band can pull a mark far out, and the centre too.", "The shares of the highest filled and the lowest empty state are means over any states that are degenerate with them. Those within 0.3 eV can differ, since a flatter band nearby can outweigh that state.", "These states are calculated without spin–orbit coupling, which would split Se 4p and Sn 5p.", "The remaining notes are on the crystal's structure and ground state.", "r²SCAN puts Cu's and Ag's filled d levels too high, so such a compound's gap is typically 0.6 to 1.1 eV too narrow, and can close."], "caution": "Some of these results are doubtful; see the notes after them.", "structure": {"cell": {"a": 7.392, "b": 8.522, "c": 10.121, "alpha": 86.96, "beta": 86.26, "gamma": 66.87}, "sites": [["Ag", "2i", 0.0114, 0.6169, 0.592], ["Ag", "2i", 0.0259, 0.8793, 0.7537], ["Ag", "2i", 0.062, 0.6619, 0.0364], ["Ag", "2i", 0.1766, 0.8452, 0.4353], ["Ag", "2i", 0.2956, 0.0207, 0.6425], ["Ag", "2i", 0.3201, 0.0813, 0.0808], ["Ag", "2i", 0.3693, 0.782, 0.904], ["Sn", "2i", 0.3886, 0.3343, 0.6925], ["Se", "1a", 0, 0, 0], ["Se", "2i", 0.0022, 0.3218, 0.6907], ["Se", "2i", 0.3087, 0.0867, 0.348], ["Se", "2i", 0.3221, 0.3631, 0.958], ["Se", "2i", 0.3673, 0.6674, 0.6558]], "relaxed_in": "r²SCAN", "starting_structure": "a calculated one from the Alexandria database"}, "values": {"filled_shells": {"Ag 4d": {"electrons_per_atom": 9.8, "centre_eV": -4.0, "lower_mark_eV": -5.2, "upper_mark_eV": -2.6}, "Sn 5s": {"electrons_per_atom": 1.8, "centre_eV": -5.97, "lower_mark_eV": -8.8, "upper_mark_eV": -0.6}, "Sn 5p": {"electrons_per_atom": 1.9, "centre_eV": null, "lower_mark_eV": null, "upper_mark_eV": -0.9}, "Se 4p": {"electrons_per_atom": 4.8, "centre_eV": -2.86, "lower_mark_eV": -5.5, "upper_mark_eV": -0.6}}, "shares_within_0.3_eV_of_the_valence_band_top_percent": {"Se 4p": 63, "Ag 4d": 19, "Sn 5s": 8, "Sn 5p": 5, "the rest": 5}, "shares_within_0.3_eV_of_the_conduction_band_bottom_percent": {"Se 4p": 33, "Ag 4d": 7, "Sn 5p": 6, "Sn 5s": 2, "the rest": 52}, "shares_of_the_highest_filled_state_percent": {"Se 4p": 60, "Ag 4d": 14, "Sn 5s": 13, "Sn 5p": 8, "the rest": 4}, "shares_of_the_lowest_empty_state_percent": {"Se 4p": 31, "Ag 4d": 8, "Sn 5p": 6, "Sn 5s": 6, "the rest": 50}}, "ground_state": {"method": "r²SCAN", "program": "our DFT code", "energy_above_hull_meV_per_atom": 86, "magnetic_order": "none"}, "notes_on_the_results": {"notes": ["Part of Sn 5p lies far down, among the s bands, which pull its lower mark down to −10.7 eV, and can pull its centre too, which comes out at −3.65 eV, so neither is given as a value.", "The rest of the states lies in shells that aren't named, such as most elements' outer s, or in no orbital, as between the atoms. At the conduction-band bottom it is so large that the named shells are a poor description. Most metals' empty p shells aren't projected on, so their neighbours' counts and shares take in part of that weight.", "The remaining notes are on the crystal's structure and ground state.", "Started from a learned potential's guess instead, DFT relaxes the crystal into another form, with space group P-1 and 23.31 Å³ per atom, which is 6 meV per atom lower, and which the energy above the hull doesn't count."]}, "run_times": {"this_property": ["Our DFT code, r²SCAN single point with density of states (25 atoms, 60 k-points, 336-point k-mesh for the density of states): 3.9 min on 16 vCPUs (Intel Xeon)."]}}